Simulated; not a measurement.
{"material": "Si/Si₀.₄₀₆₂₅Ge₀.₅₉₃₇₅ on Si₀.₇₅Ge₀.₂₅(001)", "family": "junctions of silicon, germanium and tin", "design": {"substrate": "Si0.75Ge0.25", "face": "001", "first": "Si", "second": "Si0.40625Ge0.59375"}, "junction": "Si/Si₀.₄₀₆₂₅Ge₀.₅₉₃₇₅ on Si₀.₇₅Ge₀.₂₅(001)", "substrate": "Si0.75Ge0.25", "face": "001", "method": "VASP. Each layer is strained to the substrate's lattice and relaxed in r²SCAN+rVV10. Its band edges are HSE06's, plus the shift that spin–orbit coupling gives the valence edge in r²SCAN. A superlattice of the two, relaxed in r²SCAN, lines them up. An alloy's conduction edge is the centre of its lowest unfolded valley. Its valence edge comes from the centre of its cell's three top levels, split again by the standard three-band formula, with its parents' calculated splitting under this strain and the cell's own strength of spin–orbit coupling.", "check_against_measurements": {"summary": "Against 19 measured junctions on (001), the barrier for holes missed by 0.10 eV on average, which passed narrowly. Most were measured by only one laboratory each, 17 have pure silicon as one side, and only three differ in tin, by up to 10%. The four barriers for electrons all join silicon to alloys with at most 35% germanium, so those in germanium-rich or tin alloys are unchecked, as are junctions of germanium with its tin alloys, the (110) face and the gaps.", "properties": {"barrier for holes": {"bar": "met", "least_change_taken_as_resolved": "0.2 eV"}, "barrier for electrons": {"bar": "missed, with only four measured junctions against the six needed, though those were 0.05 eV off on average", "least_change_taken_as_resolved": "0.2 eV"}}}, "limits": "The atoms are at rest and the interfaces abrupt. Each layer is taken as coherent and uniform, whether or not it could be grown so. This method's gaps are mostly too small, by up to about 0.3 eV in cubic III–V compounds, 0.5 in cubic II–VI ones and 0.9 in ZnO, so it can close a narrow gap that is really open. Against the centre of the top levels in cells of 256 atoms, in r²SCAN without spin–orbit coupling, an alloy's valence edge was mostly within 0.04 eV, but up to 0.12 too low in alloys of very unlike anions, whose highest, partly localised level lay up to 0.18 above it. The small cell also mixes the valleys, so the conduction edge can lie 0.3 eV above the cell's lowest level, and is then uncertain by about 0.1.", "definition": "A barrier is the step in energy that a carrier meets in passing from the first layer into the second, as the mean of the superlattice's two interfaces. For electrons it is the second layer's conduction edge less the first's, and for holes the first layer's valence edge less the second's.", "barriers_eV": {"HSE06": {"electrons": 0.368, "holes": -0.431}, "HSE06 with spin–orbit coupling": {"electrons": 0.368, "holes": -0.495}}, "alignment_as_calculated": "of type II, with electrons in the first layer and holes in the second, whose edges lie 0.47 eV apart", "first_layer": {"material": "Si", "cell": "four atoms", "unstrained_a_by_Vegards_law_A": 5.432, "mean_strain_in_plane_percent": 0.99, "strain_along_growth_axis_percent": -0.77, "mean_tensile_stress_in_plane_GPa": 1.8, "mean_bond_lengths_A": {"Si–Si": 2.362}, "band_gap_eV": {"HSE06": 0.964, "HSE06 with spin–orbit coupling": 0.961}, "HSE06_valleys_above_conduction_edge_eV": {"Δ": [0.16, 0.16, 0.0], "X": [0.31, 0.31, 0.16], "L": [1.12, 1.12, 1.12, 1.12], "Γ": [2.22]}, "r2SCAN_splitting_of_top_two_valence_bands_eV": 0.117, "structure_before_relaxing": {"cell_A": [[3.879, 0.0, 0.0], [0.0, 3.879, 0.0], [0.0, 0.0, 5.382]], "symbols": ["Si", "Si", "Si", "Si"], "positions_A": [[0.0, 0.0, 0.673], [1.94, 0.0, 2.018], [1.94, 1.94, 3.364], [0.0, 1.94, 4.709]]}, "structure_after_relaxing": {"cell_A": [[3.879, 0.0, 0.0], [0.0, 3.879, 0.0], [0.0, 0.0, 5.39]], "symbols": ["Si", "Si", "Si", "Si"], "positions_A": [[-0.0, 0.0, 0.674], [1.94, -0.0, 2.021], [1.94, 1.94, 3.369], [0.0, 1.94, 4.716]]}}, "second_layer": {"material": "Si0.40625Ge0.59375", "cell": "one special quasirandom structure of 32 atoms", "unstrained_a_by_Vegards_law_A": 5.561, "mean_strain_in_plane_percent": -1.35, "strain_along_growth_axis_percent": 0.76, "mean_tensile_stress_in_plane_GPa": -2.0, "mean_bond_lengths_A": {"Ge–Ge": 2.426, "Si–Ge": 2.383, "Si–Si": 2.352}, "band_gap_eV": {"HSE06": 0.901, "HSE06 with spin–orbit coupling": 0.834}, "HSE06_valleys_above_conduction_edge_eV": {"Δ": [0.0, 0.0, 0.17], "X": [0.14, 0.12, 0.26], "L": [0.42, 0.43, 0.44, 0.44], "Γ": [1.42]}, "splitting_of_top_two_valence_bands_from_its_parents_under_this_strain_eV": 0.084, "small_cells_own_highest_level_above_the_valence_edge_eV": 0.002, "structure_before_relaxing": {"cell_A": [[7.758, 0.0, 0.0], [0.0, 7.758, 0.0], [0.0, 0.0, 11.265]], "symbols": ["Si", "Si", "Ge", "Ge", "Ge", "Si", "Si", "Ge", "Ge", "Ge", "Ge", "Ge", "Ge", "Si", "Ge", "Ge", "Si", "Ge", "Si", "Ge", "Ge", "Si", "Ge", "Si", "Si", "Ge", "Ge", "Si", "Ge", "Ge", "Si", "Si"], "positions_A": [[0.0, 0.0, 0.704], [1.94, 0.0, 2.112], [1.94, 1.94, 3.52], [0.0, 1.94, 4.928], [0.0, 0.0, 6.336], [1.94, 0.0, 7.745], [1.94, 1.94, 9.153], [0.0, 1.94, 10.561], [0.0, 3.879, 0.704], [1.94, 3.879, 2.112], [1.94, 5.819, 3.52], [0.0, 5.819, 4.928], [0.0, 3.879, 6.336], [1.94, 3.879, 7.745], [1.94, 5.819, 9.153], [0.0, 5.819, 10.561], [3.879, 0.0, 0.704], [5.819, 0.0, 2.112], [5.819, 1.94, 3.52], [3.879, 1.94, 4.928], [3.879, 0.0, 6.336], [5.819, 0.0, 7.745], [5.819, 1.94, 9.153], [3.879, 1.94, 10.561], [3.879, 3.879, 0.704], [5.819, 3.879, 2.112], [5.819, 5.819, 3.52], [3.879, 5.819, 4.928], [3.879, 3.879, 6.336], [5.819, 3.879, 7.745], [5.819, 5.819, 9.153], [3.879, 5.819, 10.561]]}, "structure_after_relaxing": {"cell_A": [[7.758, 0.0, 0.0], [0.0, 7.758, 0.0], [0.0, 0.0, 11.207]], "symbols": ["Si", "Si", "Ge", "Ge", "Ge", "Si", "Si", "Ge", "Ge", "Ge", "Ge", "Ge", "Ge", "Si", "Ge", "Ge", "Si", "Ge", "Si", "Ge", "Ge", "Si", "Ge", "Si", "Si", "Ge", "Ge", "Si", "Ge", "Ge", "Si", "Si"], "positions_A": [[0.024, -0.0, 0.714], [1.951, -0.008, 2.047], [1.946, 1.906, 3.462], [-0.023, 1.931, 4.888], [-0.003, 0.004, 6.367], [1.956, 0.024, 7.731], [1.975, 1.935, 9.096], [0.035, 1.906, 10.494], [-0.005, 3.88, 0.689], [1.977, 3.888, 2.069], [1.974, 5.855, 3.486], [0.012, 5.826, 4.911], [0.027, 3.873, 6.337], [1.953, 3.854, 7.735], [1.97, 5.822, 9.1], [-0.022, 5.854, 10.499], [3.856, 0.003, 0.669], [5.809, 0.025, 2.069], [5.81, 1.934, 3.49], [3.901, 1.927, 4.892], [3.881, -0.022, 6.331], [5.802, -0.027, 7.737], [5.785, 1.907, 9.123], [3.848, 1.933, 10.517], [3.883, 3.877, 0.643], [5.78, 3.853, 2.091], [5.786, 5.823, 3.514], [3.868, 5.831, 4.915], [3.852, 3.9, 6.302], [5.807, 3.908, 7.743], [5.789, 5.852, 9.128], [3.898, 5.827, 10.521]]}}, "superlattice_before_relaxing": {"cell_A": [[7.758, 0.0, 0.0], [0.0, 7.758, 0.0], [0.0, 0.0, 32.981]], "symbols": ["Si", "Si", "Si", "Si", "Si", "Si", "Si", "Si", "Si", "Si", "Si", "Si", "Si", "Si", "Si", "Si", "Si", "Si", "Si", "Si", "Si", "Si", "Si", "Si", "Si", "Si", "Si", "Si", "Si", "Si", "Si", "Si", "Si", "Si", "Si", "Si", "Si", "Si", "Si", "Si", "Si", "Si", "Si", "Si", "Si", "Si", "Si", "Si", "Si", "Si", "Ge", "Ge", "Ge", "Si", "Si", "Ge", "Ge", "Ge", "Ge", "Ge", "Ge", "Si", "Ge", "Ge", "Si", "Ge", "Si", "Ge", "Ge", "Si", "Ge", "Si", "Si", "Ge", "Ge", "Si", "Ge", "Ge", "Si", "Si", "Si", "Si", "Ge", "Ge", "Ge", "Ge", "Ge", "Ge", "Si", "Ge", "Si", "Ge", "Si", "Ge", "Ge", "Si"], "positions_A": [[0.0, 0.0, 0.674], [1.94, 0.0, 2.021], [1.94, 1.94, 3.369], [0.0, 1.94, 4.716], [0.0, 0.0, 6.064], [1.94, 0.0, 7.411], [1.94, 1.94, 8.759], [0.0, 1.94, 10.106], [0.0, 0.0, 11.454], [1.94, 0.0, 12.801], [1.94, 1.94, 14.149], [0.0, 1.94, 15.497], [0.0, 3.879, 0.674], [1.94, 3.879, 2.021], [1.94, 5.819, 3.369], [0.0, 5.819, 4.716], [0.0, 3.879, 6.064], [1.94, 3.879, 7.411], [1.94, 5.819, 8.759], [0.0, 5.819, 10.106], [0.0, 3.879, 11.454], [1.94, 3.879, 12.801], [1.94, 5.819, 14.149], [0.0, 5.819, 15.497], [3.879, 0.0, 0.674], [5.819, 0.0, 2.021], [5.819, 1.94, 3.369], [3.879, 1.94, 4.716], [3.879, 0.0, 6.064], [5.819, 0.0, 7.411], [5.819, 1.94, 8.759], [3.879, 1.94, 10.106], [3.879, 0.0, 11.454], [5.819, 0.0, 12.801], [5.819, 1.94, 14.149], [3.879, 1.94, 15.497], [3.879, 3.879, 0.674], [5.819, 3.879, 2.021], [5.819, 5.819, 3.369], [3.879, 5.819, 4.716], [3.879, 3.879, 6.064], [5.819, 3.879, 7.411], [5.819, 5.819, 8.759], [3.879, 5.819, 10.106], [3.879, 3.879, 11.454], [5.819, 3.879, 12.801], [5.819, 5.819, 14.149], [3.879, 5.819, 15.497], [0.024, 7.758, 16.884], [1.951, 7.751, 18.217], [1.946, 1.906, 19.633], [7.735, 1.931, 21.058], [7.755, 0.004, 22.537], [1.956, 0.024, 23.901], [1.975, 1.935, 25.267], [0.035, 1.906, 26.664], [7.754, 3.88, 16.859], [1.977, 3.888, 18.239], [1.974, 5.855, 19.656], [0.012, 5.826, 21.081], [0.027, 3.873, 22.508], [1.953, 3.854, 23.906], [1.97, 5.822, 25.27], [7.737, 5.854, 26.67], [3.856, 0.003, 16.839], [5.809, 0.025, 18.239], [5.81, 1.934, 19.661], [3.901, 1.927, 21.062], [3.881, 7.736, 22.501], [5.802, 7.732, 23.907], [5.785, 1.907, 25.294], [3.848, 1.933, 26.687], [3.883, 3.877, 16.813], [5.78, 3.853, 18.262], [5.786, 5.823, 19.684], [3.868, 5.831, 21.085], [3.852, 3.9, 22.472], [5.807, 3.908, 23.913], [5.789, 5.852, 25.299], [3.898, 5.827, 26.691], [0.024, 7.758, 28.091], [1.951, 7.751, 29.424], [1.946, 1.906, 30.839], [7.735, 1.931, 32.265], [7.754, 3.88, 28.066], [1.977, 3.888, 29.446], [1.974, 5.855, 30.863], [0.012, 5.826, 32.288], [3.856, 0.003, 28.046], [5.809, 0.025, 29.446], [5.81, 1.934, 30.868], [3.901, 1.927, 32.269], [3.883, 3.877, 28.02], [5.78, 3.853, 29.469], [5.786, 5.823, 30.891], [3.868, 5.831, 32.292]]}, "superlattice_after_relaxing": {"cell_A": [[7.758, 0.0, 0.0], [0.0, 7.758, 0.0], [0.0, 0.0, 32.981]], "symbols": ["Si", "Si", "Si", "Si", "Si", "Si", "Si", "Si", "Si", "Si", "Si", "Si", "Si", "Si", "Si", "Si", "Si", "Si", "Si", "Si", "Si", "Si", "Si", "Si", "Si", "Si", "Si", "Si", "Si", "Si", "Si", "Si", "Si", "Si", "Si", "Si", "Si", "Si", "Si", "Si", "Si", "Si", "Si", "Si", "Si", "Si", "Si", "Si", "Si", "Si", "Ge", "Ge", "Ge", "Si", "Si", "Ge", "Ge", "Ge", "Ge", "Ge", "Ge", "Si", "Ge", "Ge", "Si", "Ge", "Si", "Ge", "Ge", "Si", "Ge", "Si", "Si", "Ge", "Ge", "Si", "Ge", "Ge", "Si", "Si", "Si", "Si", "Ge", "Ge", "Ge", "Ge", "Ge", "Ge", "Si", "Ge", "Si", "Ge", "Si", "Ge", "Ge", "Si"], "positions_A": [[-0.004, 0.005, 0.695], [1.94, 0.002, 2.029], [1.941, 1.941, 3.375], [-0.001, 1.941, 4.718], [-0.0, 0.001, 6.065], [1.939, 0.0, 7.412], [1.939, 1.94, 8.759], [-0.0, 1.941, 10.105], [0.001, -0.0, 11.449], [1.942, -0.002, 12.792], [1.941, 1.935, 14.138], [0.004, 1.912, 15.481], [0.001, 3.875, 0.686], [1.942, 3.877, 2.024], [1.938, 5.818, 3.371], [0.001, 5.818, 4.721], [0.0, 3.878, 6.066], [1.939, 3.879, 7.412], [1.939, 5.818, 8.758], [-0.001, 5.818, 10.105], [-0.001, 3.88, 11.454], [1.939, 3.88, 12.799], [1.942, 5.822, 14.144], [-0.002, 5.846, 15.479], [3.883, -0.019, 0.692], [5.818, -0.003, 2.037], [5.817, 1.943, 3.372], [3.879, 1.941, 4.721], [3.879, -0.0, 6.066], [5.819, -0.0, 7.412], [5.819, 1.94, 8.758], [3.879, 1.942, 10.104], [3.879, -0.0, 11.444], [5.816, 0.0, 12.789], [5.818, 1.93, 14.144], [3.876, 1.934, 15.49], [3.877, 3.898, 0.673], [5.816, 3.883, 2.022], [5.819, 5.816, 3.378], [3.878, 5.818, 4.72], [3.879, 3.879, 6.067], [5.819, 3.879, 7.412], [5.819, 5.818, 8.758], [3.88, 5.817, 10.103], [3.88, 3.879, 11.454], [5.819, 3.879, 12.805], [5.816, 5.828, 14.141], [3.882, 5.823, 15.497], [0.018, 7.756, 16.854], [1.942, 7.755, 18.203], [1.942, 1.902, 19.63], [7.735, 1.93, 21.059], [7.756, 0.004, 22.54], [1.957, 0.024, 23.903], [1.976, 1.935, 25.267], [0.036, 1.905, 26.665], [7.753, 3.881, 16.836], [1.971, 3.883, 18.237], [1.97, 5.858, 19.647], [0.014, 5.827, 21.084], [0.029, 3.873, 22.51], [1.954, 3.853, 23.907], [1.971, 5.822, 25.271], [7.737, 5.855, 26.671], [3.862, 0.003, 16.847], [5.817, 0.019, 18.237], [5.815, 1.932, 19.655], [3.902, 1.927, 21.056], [3.881, 7.736, 22.499], [5.801, 7.731, 23.908], [5.784, 1.906, 25.295], [3.847, 1.932, 26.687], [3.884, 3.875, 16.827], [5.787, 3.858, 18.263], [5.789, 5.824, 19.688], [3.865, 5.831, 21.08], [3.851, 3.9, 22.469], [5.806, 3.909, 23.914], [5.788, 5.853, 25.3], [3.899, 5.828, 26.692], [0.026, 7.759, 28.095], [1.953, 7.749, 29.431], [1.949, 1.911, 30.839], [7.736, 1.936, 32.266], [7.754, 3.88, 28.068], [1.981, 3.891, 29.445], [1.979, 5.851, 30.873], [0.003, 5.823, 32.29], [3.854, 0.003, 28.046], [5.807, 0.027, 29.444], [5.807, 1.934, 30.869], [3.899, 1.93, 32.286], [3.883, 3.877, 28.017], [5.776, 3.851, 29.468], [5.781, 5.824, 30.885], [3.877, 5.83, 32.31]]}, "run_times": ["r²SCAN+rVV10 relaxation of a strained layer in VASP, 2 runs (4 to 32 atoms): 111 to 1,539 s each on 16 vCPUs (AMD EPYC).", "r²SCAN and HSE06 levels of a strained layer in VASP, 2 runs (4 to 32 atoms): 34 to 1,822 s each on 16 vCPUs (AMD EPYC, Intel Xeon).", "r²SCAN levels of a strained layer, without and with spin–orbit coupling, in VASP, 2 runs (4 to 32 atoms): 35 to 753 s each on 16 vCPUs (AMD EPYC, Intel Xeon).", "r²SCAN relaxation of the superlattice in VASP (96 atoms): 377 s on 60 vCPUs (AMD EPYC)."]}